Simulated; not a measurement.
{"formula": "LaPd3S4", "space_group": "Pm-3n", "property": "relaxed structure and formation energy", "method": {"name": "r²SCAN", "program": "dft", "known_error": "On compounds other than oxides and halides in our tests, it missed measured formation enthalpies by 0.06 eV per atom and volumes by 1.6% on average. Its competing phases and elements may have used any of our builds. Put on one zero, their energies agreed within 0.13 meV per atom in nine of ten, but about one magnetic run in fifty ended in another state."}, "notes": ["A learned potential took the relaxation's first steps, and DFT finished it. No distortion of lower symmetry was looked for, except any that an order of spins or orbitals brings, so the crystal may be unstable against one.", "The hull is built from a list of measured and predicted phases of these elements, in the same method. Most of those were relaxed by a learned potential and then loosely by DFT, which in a few left the potential's cell as it was.", "In our tests the cohesive energies of 22 transition metals missed by 0.4 eV per atom on average, and a compound carries its elements' errors in proportion.", "The states at the Fermi level are averaged over about 0.1 eV.", "Our list of phases has no other structure of this formula, so none was compared."], "values": {"formation_energy_eV_per_atom": -1.123, "energy_above_hull_meV_per_atom": 0, "cohesive_energy_eV_per_atom": 4.63, "band_gap_eV": 0.0, "states_at_fermi_level_per_eV_per_atom": 0.44, "unenhanced_sommerfeld_coefficient_mJ_per_K2_per_mol_of_atoms": 1.04, "density_g_per_cm3": 6.28, "volume_Å3_per_atom": 19.37, "magnetic_order": "none", "dimensions_of_bonding": 3, "is_polar": false, "nearest_neighbours_Å": {"Pd–S": 2.39, "La–S": 2.93}, "neighbours": {"La": "8 S at 2.93 Å [LaS₈ cube]", "Pd": "4 S at 2.39 Å [PdS₄ square]", "S": "3 Pd at 2.39 Å and 2 La at 2.93 Å"}, "shortest_distances_of_other_pairs_Å": {"Pd–Pd": 3.38, "La–Pd": 3.78}, "lowest_mixture_of_other_formulas": [{"formula": "PdS", "space_group": "P4_2/m", "share_of_atoms": 0.528, "formation_energy_eV_per_atom": -0.467, "structure_is_from": "the Materials Project"}, {"formula": "La2S3", "space_group": "Pnma", "share_of_atoms": 0.312, "formation_energy_eV_per_atom": -2.517, "structure_is_from": "the Materials Project"}, {"formula": "Pd16S7", "space_group": "I-43m", "share_of_atoms": 0.16, "formation_energy_eV_per_atom": -0.315, "structure_is_from": "the Materials Project"}], "energy_above_that_mixture_meV_per_atom": -40}, "structure": {"cell": {"a": 6.767}, "sites": [["La", "2a", 0, 0, 0], ["Pd", "6c", 0.25, 0, 0.5], ["S", "8e", 0.25, 0.25, 0.25]], "relaxed_in": "r²SCAN", "before_relaxation": {"source": "a calculated one from the Materials Project", "space_group": "Pm-3n", "cell": {"a": 6.765}, "sites": [["La", "2a", 0, 0, 0], ["Pd", "6c", 0.25, 0, 0.5], ["S", "8e", 0.25, 0.25, 0.25]]}}, "notes_on_the_results": {"notes": ["Through its 8 S, La shares edges with 12 Pd, and corners with 8 La. Through its 4 S, Pd shares edges with 4 La, and corners with 8 Pd (Pd–S–Pd 120°).", "The formation energy is relative to double hcp La, fcc Pd (ferromagnetic in r²SCAN, unlike the real metal; the moments lower that metal by about 10 meV per Pd atom) and orthorhombic S₈.", "The relaxed crystal is itself among the listed phases, one from the Materials Project, and the Materials Project or the COD lists a sample in its space group.", "No lower state came from starting with parallel spins. The first, coarse run had moments, which died in the relaxation."]}, "run_times": {"relaxation_and_ground_state": ["r²SCAN single point, 5 runs (16 atoms): from 8 s (108 k-points, light settings) to 39 s (32 k-points, spin-polarised) on 4 vCPUs, summing to 1.8 min.", "r²SCAN relaxation, 2 runs (16 atoms, 128 k-points, spin-polarised, 4 steps): 49 s each on 4 vCPUs (Intel Xeon).", "r²SCAN single point with band energies, 2 runs (16 atoms, 128 k-points, bands at 48 k-points): 6 to 15 s each on 16 vCPUs.", "Together these used 19 vCPU-minutes."]}}